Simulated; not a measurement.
{"formula": "Ni3Pd3Pt2", "space_group": "Immm", "property": "band gap", "method": {"name": "HSE06, without phonons or spin–orbit coupling", "program": "dft", "known_error": "In our tests HSE06 closed several narrow gaps, of up to 0.3 eV, and an optical one of 0.75 eV. A zero can also be false where the real crystal has a lower symmetry."}, "notes": ["The remaining notes are on the crystal's structure and ground state.", "r²SCAN can give a metal moments that are too large, or that the real one lacks, and can choose the wrong order."], "values": {"band_gap_eV": 0.0}, "structure": {"cell": {"a": 3.708, "b": 3.859, "c": 15.228}, "sites": [["Ni", "2a", 0, 0, 0], ["Ni", "4j", 0.5, 0, 0.376], ["Pd", "2c", 0.5, 0.5, 0], ["Pd", "4j", 0.5, 0, 0.1197], ["Pt", "4i", 0, 0, 0.2523]], "relaxed_in": "r²SCAN", "starting_structure": "a calculated one from the Alexandria database"}, "ground_state": {"method": "r²SCAN", "program": "dft", "energy_above_hull_meV_per_atom": 68, "band_gap_eV": 0.0, "band_gap_with_spin_orbit_eV": 0.0, "magnetic_order": "ferromagnetic"}, "notes_on_the_results": {"notes": ["Neither spin has a gap at the Fermi level in HSE06."]}, "run_times": {"this_property": ["HSE06 single point with band energies (8 atoms, 144 k-points, bands at 12 k-points, spin-polarised): 4.4 h on 16 vCPUs (AMD EPYC).", "HSE06 single point, unfinished (8 atoms, 144 k-points, spin-polarised): 5.0 h on 16 vCPUs (AMD EPYC).", "Together these used 151 vCPU-hours."]}}